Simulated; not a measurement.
{"formula": "Ni2MnSb", "space_group": "Fm-3m", "property": "magnetic moments under pressure", "method": {"name": "r²SCAN, from cells of slightly less and more volume with the shape and atoms relaxed, at 0 K", "program": "our DFT code", "known_error": "In our tests of r²SCAN on three strongly magnetic metals, the net moment's fall with pressure was within 12% of the measured one in two of them, but three times too small in YFe₂, and in 29 crystals whose d ln m/d ln V was 1 or more, another meta-GGA found no magnetic order in half, and typically differed by a factor of two in the rest."}, "notes": ["The values leave out spin–orbit coupling.", "The remaining notes are on the crystal's structure and ground state.", "r²SCAN can give a metal moments that are too large, or that the real one lacks, and can choose the wrong order."], "structure": {"cell": {"a": 6.029}, "sites": [["Ni", "8c", 0.25, 0.25, 0.25], ["Mn", "4a", 0, 0, 0], ["Sb", "4b", 0.5, 0.5, 0.5]], "relaxed_in": "r²SCAN", "starting_structure": "a measured one from the Crystallography Open Database"}, "values": {"log_moment_slope_with_log_volume": 0.5, "hydrostatic_bulk_modulus_GPa": 149}, "ground_state": {"method": "r²SCAN", "program": "our DFT code", "energy_above_hull_meV_per_atom": 109, "magnetic_order": "ferromagnetic"}, "repeats": [{"of": "a calculation under pressure", "report": ["This is VASP's calculation of the response to pressure, in r²SCAN, after the crystal was relaxed again.", "Under pressure: with 2% less and more volume (steps of 0.02 in ln V), and the shape and atoms relaxed, in the same magnetic order, the pressure changes by +3.08 and −2.82 GPa, which is a bulk modulus of 148 GPa.", "The integral of the spin density's size, which is 1.16 μB per atom, changes by −0.99% when squeezed and by +0.93% when stretched, so d ln m/d ln V is 0.48. The net moment changes by −0.045 and +0.042 μB per formula unit.", "To allow for noise, this repeat takes a kink 1.5 times as large as a first run would. It may leave a strained cell's shape less fully relaxed."], "run_times": {"this_calculation": ["The learned potential PET-OMat, finite-difference Hessian to precondition DFT's relaxation, 4 runs (4 atoms): 1 to 8 s each on 4 vCPUs (Intel Xeon), summing to 11 s."]}}], "notes_on_the_results": {"notes": ["With 2% less and more volume (steps of 0.02 in ln V), and the shape and atoms relaxed, in the same magnetic order, the pressure changes by +3.11 and −2.83 GPa, which is a bulk modulus of 149 GPa.", "The integral of the spin density's size, which is 1.16 μB per atom, changes by −1.03% when squeezed and by +0.96% when stretched, so d ln m/d ln V is 0.50. The net moment changes by −0.047 and +0.043 μB per formula unit."]}, "run_times": {"this_property": ["Our DFT code, r²SCAN relaxation in a fixed cell, 3 runs (4 atoms, 16×16×16 k-mesh, spin-polarised, 1 step): 5 to 6 s each on 16 vCPUs (AMD EPYC), summing to 16 s."]}}